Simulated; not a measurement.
{"formula": "Ag2Se2O7", "space_group": "P2_1/c", "property": "electric field gradients and quadrupole couplings", "method": {"name": "r²SCAN", "program": "dft", "known_error": "In our tests on 74 crystals, 83 quadrupole couplings of various elements lay typically 10% from the measured ones, and within 25% four times in five, though small ones can be far off."}, "notes": ["The gradients are for atoms at rest. Vzz is the tensor's principal value of largest size. A coupling is the size of eQVzz/h, for the isotope's tabulated quadrupole moment Q (Stone, IAEA, INDC(NDS)-0833, 2021). A site's number counts its element's sites in the structure's order.", "The remaining notes are on the crystal's structure and ground state.", "r²SCAN puts Cu's and Ag's filled d levels too high, so such a compound's gap is typically 0.8 to 1.5 eV too narrow, and can close."], "values": {"sites": {"Ag": {"Vzz_1e21_V_per_m2": 3.61, "asymmetry": 0.19}, "Se": {"Vzz_1e21_V_per_m2": 16.4, "asymmetry": 0.04}, "O1": {"Vzz_1e21_V_per_m2": 23.2, "asymmetry": 0.02, "Vzz_axis": "towards a neighbouring Se", "isotope": "17O", "quadrupole_coupling_size_MHz": 14.4, "highest_NQR_line_MHz": 4.31}, "O2": {"Vzz_1e21_V_per_m2": 18.7, "asymmetry": 0.06, "Vzz_axis": "towards a neighbouring Se", "isotope": "17O", "quadrupole_coupling_size_MHz": 11.6, "highest_NQR_line_MHz": 3.47}, "O3": {"Vzz_1e21_V_per_m2": 18.5, "asymmetry": 0.3, "Vzz_axis": "towards a neighbouring Se", "isotope": "17O", "quadrupole_coupling_size_MHz": 11.4, "highest_NQR_line_MHz": 3.37}, "O4": {"Vzz_1e21_V_per_m2": 18.6, "asymmetry": 0.29, "Vzz_axis": "towards a neighbouring Se", "isotope": "17O", "quadrupole_coupling_size_MHz": 11.5, "highest_NQR_line_MHz": 3.39}}}, "structure": {"cell": {"a": 4.989, "b": 11.479, "c": 5.821, "beta": 95.05}, "sites": [["Ag", "4e", 0.4029, 0.1489, 0.6126], ["Se", "4e", 0.1289, 0.6151, 0.3384], ["O", "2a", 0, 0, 0], ["O", "4e", 0.1354, 0.1902, 0.2546], ["O", "4e", 0.2762, 0.5491, 0.1354], ["O", "4e", 0.3373, 0.6837, 0.5229]], "relaxed_in": "r²SCAN", "starting_structure": "a calculated one from the Alexandria database"}, "ground_state": {"method": "r²SCAN", "program": "dft", "energy_above_hull_meV_per_atom": 57, "magnetic_order": "none"}, "notes_on_the_results": {"notes": ["By Löwdin's projections, O1's p orbital along the axis of Vzz holds 1.32 electrons, and the two across it 1.87 each on average; O2's p orbital along the axis of Vzz holds 1.35 electrons, and the two across it 1.80 each on average; O4's p orbital along the axis of Vzz holds 1.35 electrons, and the two across it 1.80 each on average. These counts move charge from anions to cations, so they compare only between sites with like neighbours, and to about 0.03 electron. In our tests such counts followed large changes of a gradient, but not always those of about 10%.", "The remaining notes are on the crystal's structure and ground state.", "Another structure of this formula, one built by analogy with a form of Ag₂S₂O₇, in space group P-1, lies 37 meV per atom below the crystal."]}, "run_times": {"this_property": ["r²SCAN single point with electric field gradients (22 atoms, 120 k-points): 9 s on 16 vCPUs (AMD EPYC).", "r²SCAN single point (22 atoms, 120 k-points): 27 s on 16 vCPUs (Intel Xeon).", "Together these used 9.6 vCPU-minutes."]}}